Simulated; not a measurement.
{"formula": "Au2InAl2", "space_group": "P6_3/mmc", "property": "electric field gradients and quadrupole couplings", "method": {"name": "r²SCAN", "program": "dft", "known_error": "These runs use's own PAW data, which differ from the ground state's."}, "notes": ["The gradients are for atoms at rest. Vzz is the tensor's principal value of largest size. A coupling is the size of eQVzz/h, for the isotope's tabulated quadrupole moment Q (Stone, IAEA, INDC(NDS)-0833, 2021).", "Spin–orbit coupling is left out, which can move the gradients at and beside Au and In. In our tests it moved some heavy elements' by next to nothing, and Bi's in Bi₂Se₃ by over half."], "caution": "Some of these results are doubtful; see the notes after them.", "structure": {"cell": {"a": 4.22, "c": 12.809}, "sites": [["Au", "4f", "1/3", "2/3", 0.134], ["In", "2b", 0, 0, 0.25], ["Al", "4f", "1/3", "2/3", 0.5655]], "relaxed_in": "r²SCAN", "starting_structure": "a calculated one, made by putting other elements into a structure from the Materials Project or the Crystallography Open Database and relaxing it with the learned potential PET-OMat"}, "values": {"sites": {"Au": {"Vzz_1e21_V_per_m2": -10.7, "asymmetry": 0.0, "Vzz_axis": "along c (towards a neighbouring Al)", "isotope": "197Au", "quadrupole_coupling_size_MHz": 142, "highest_NQR_line_MHz": 70.8}, "In": {"Vzz_1e21_V_per_m2": 5.19, "asymmetry": 0.0, "isotope": "115In", "quadrupole_coupling_size_MHz": 96.9, "highest_NQR_line_MHz": 16.1}, "Al": {"Vzz_1e21_V_per_m2": -0.87, "asymmetry": 0.0, "isotope": "27Al", "quadrupole_coupling_size_MHz": 3.07, "highest_NQR_line_MHz": 0.92}}}, "ground_state": {"method": "r²SCAN", "program": "dft", "energy_above_hull_meV_per_atom": 15, "magnetic_order": "none"}, "notes_on_the_results": {"notes": ["By Löwdin's projections in the DFT code, Au's d orbitals hold 9.55 electrons, and dxy + dx²−y² − (dxz + dyz)/2 − dz² is +0.01, with z along the axis of Vzz. These counts move charge from anions to cations, so they compare only between sites with like neighbours, and to about 0.03 electron. A positive imbalance makes Vzz more positive, but uneven p orbitals, which aren't counted, often outweigh it.", "The gradient at Au is less sure than the known error says. Those of linear gold(I) were 11 to 38% too small, and those of square-planar gold(III) up to 1.9 mm/s off, most of all where the measured one is near zero.", "At In and Al, a coarser mesh of k-points may change the gradient by up to a quarter, or by 0.04 × 10²¹ V/m² where it is small."]}, "run_times": {"this_property": ["r²SCAN single point with electric field gradients (10 atoms, 2,527 k-points): 49 s on 4 vCPUs (Intel Xeon).", "r²SCAN single point with electric field gradients on a coarser k-mesh as a check (10 atoms, 1,125 k-points): 18 s on 4 vCPUs (Intel Xeon).", "r²SCAN single point (10 atoms, 576 k-points): 20 s on 4 vCPUs (AMD EPYC).", "Together these used 5.8 vCPU-minutes."]}}